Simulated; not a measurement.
{"formula": "RbK2AlP2", "space_group": "Ibam", "property": "Bader charges", "method": {"name": "r²SCAN+rVV10, with Bader's analysis of the density", "program": "our DFT code", "known_error": "In our tests on over 100 crystals, our DFT code's and VASP's mean charges of an element differed by 0.01 e in the median, and by about 0.3 e at most, in perchlorates, where our DFT code's match a calculation with all the electrons."}, "notes": ["A Bader charge is not an oxidation state: in a salt it's usually smaller, and in an alloy it also counts how the atoms share the space.", "Our own script averages the atoms' charges, and gives any maximum of the density on a bond between two like atoms of a non-metal or metalloid to those atoms."], "caution": "The crystal's structure or ground state is in some doubt; see the notes after the results.", "values": {"mean_charges_e": {"Rb": 0.71, "K": 0.75, "Al": 2.06, "P": -2.14}, "mean_basin_volumes_Å3": {"Rb": 29.4, "K": 24.9, "Al": 7.0, "P": 45.9}}, "structure": {"cell": {"a": 8.025, "b": 13.774, "c": 6.449}, "sites": [["Rb", "4a", 0, 0, 0.25], ["K", "8j", 0.193, 0.3162, 0], ["Al", "4b", 0.5, 0, 0.25], ["P", "8j", 0.1679, 0.5904, 0]], "relaxed_in": "r²SCAN+rVV10", "starting_structure": "a calculated one, made by putting other elements into a structure from the Materials Project or the Crystallography Open Database and relaxing it with the learned potential PET-OMat"}, "ground_state": {"method": "r²SCAN+rVV10", "program": "our DFT code", "energy_above_hull_meV_per_atom": 23, "magnetic_order": "none"}, "notes_on_the_results": {"notes": ["The remaining notes are on the crystal's structure and ground state.", "At its size, the gap in r²SCAN+rVV10 is typically 20 to 40% too narrow, by our tests, and can be under half the real one."]}, "run_times": {"this_property": ["Our DFT code, r²SCAN+rVV10 single point with Bader charges (12 atoms, 120 k-points): 34 s on 4 vCPUs (Intel Xeon)."]}}